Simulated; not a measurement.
{"formula": "CaLaAgTe3", "space_group": "P2_1/m", "property": "point defect", "of": {"defect": "Ca on La's site"}, "method": {"name": "HSE06 supercell at one k-point, with the atoms held where r²SCAN+rVV10 left them after a search in PBEsol, and corrected for its size", "program": "VASP 6.6.1, with our DFT code for the band gap and the permittivities, and pydefect 0.10.1 for the correction"}, "notes": ["Charges from +1 to −1 were calculated, in a supercell of 48 atoms whose images lie 11.7 Å apart. There, at one mean-value k-point, away from Γ, VASP relaxed eight defect structures with PBEsol, and then, with r²SCAN+rVV10, the best at each charge that the defect held. A relaxation stops, often at its first step in the second functional, once it is predicted to gain under 4 meV more in the first or 8 meV in the second, and that gain is counted. One that runs out of steps may have up to 50 meV left. The size correction (after Kumagai and Oba) uses a static permittivity of 12.6 to 17.5 by axis.", "Only the nearest neighbours are listed, so longer bonds may be left out.", "A shallow level's depth isn't the hybrid's own, since the model takes its mass and permittivity from the study in r²SCAN.", "The remaining notes are on the crystal's structure and ground state.", "r²SCAN+rVV10 puts Cu's and Ag's filled d levels too high, so such a compound's gap is typically 0.6 to 1.1 eV too narrow, and can close.", "With spin–orbit coupling a gap in r²SCAN+rVV10 is usually too narrow, so it needn't be nearer the real one than the gap without."], "caution": "Some of these results are doubtful; see the notes after them.", "structure": {"cell": {"a": 8.944, "b": 4.37, "c": 9.805, "beta": 102.97}, "sites": [["Ag", "2e", 0.0803, 0.25, 0.0794], ["Ca", "2e", 0.6685, 0.25, 0.6651], ["La", "2e", 0.1865, 0.25, 0.7419], ["Te", "2e", 0.0867, 0.25, 0.3697], ["Te", "2e", 0.5815, 0.25, 0.3374], ["Te", "2e", 0.7459, 0.25, 0.9963]], "relaxed_in": "r²SCAN+rVV10", "starting_structure": "a calculated one from the Alexandria database"}, "values": {"host_band_gap_eV": 1.25, "stable_charges": [0, -1], "transition_levels": [{"charges": "0/-1", "above_valence_band_eV": 0.03, "below_conduction_band_eV": 1.22, "kind": "shallow acceptor"}]}, "ground_state": {"method": "r²SCAN+rVV10", "program": "our DFT code", "energy_above_hull_meV_per_atom": 21, "magnetic_order": "none"}, "notes_on_the_results": {"notes": ["VASP then ran HSE06 on two of the defect's structures and on the perfect cell, with the atoms held. Those are the states that were stable in r²SCAN or might become so, and the hybrid hasn't tested any other charge. The valence-band top is the perfect cell's highest level, moved by r²SCAN's step from its k-point to the true top, and the gap of 1.3 eV is HSE06's by our DFT code. These values leave out spin–orbit coupling, which narrows the ground state's gap by 0.20 eV.", "As the Fermi level rises through the gap, the defect's charge goes from 0 to −1. (0/−1) is shallow: no deeper state of its hole was found, and a hydrogen-like model with a calculated band mass of 0.52 free-electron masses binds it by roughly 0.031 eV. No positive state was found to be stable in the gap.", "Counting from the valence-band top, the study from r²SCAN+rVV10's energies, in the same gap, has (0/−1) shallow, about 0.031 eV from the valence-band top by a hydrogen-like model.", "At a charge of −1, it has 7 Te at 3.22 to 3.55 Å and 3 Ag at 3.67 to 3.97 Å, where La had 7 Te at 3.23 to 3.56 Å and 3 Ag at 3.64 to 3.93 Å.", "In HSE06 some of the charge is in a band at a charge of 0, so that state is left out.", "Much of the conduction-band bottom lies on La, whose 4f levels r²SCAN+rVV10 misplaces, so the defect's levels are less sure than usual.", "These further numbers aren't settled. A state at a charge of 0 isn't counted, since some of the charge is in a band. If it is counted, then by HSE06's own states, at 0 and −1, (0/−1) lies 0.00 eV above the valence-band top. The energy of so spread a hole depends on the cell. At its one k-point, the perfect crystal's highest filled level lies 0.25 eV below the valence-band top, and the hole gains up to 0.09 eV by exchange with itself."], "on_the_method": {"known_error": "This sort of defect wasn't checked systematically, but donors' levels deeper than 0.1 eV were 0.3 eV from measured ones on average, and anion vacancies' 0.5 eV."}}, "run_times": {"this_property": ["Our DFT code, r²SCAN single point, 2 runs (12 atoms): 14 s (24 k-points) and 23 s (100 k-points) on 4 vCPUs (AMD EPYC).", "Our DFT code, r²SCAN single point with band energies, 2 runs (12 atoms, 72 k-points): 11 s (bands at 33 k-points) and 19 s (bands at 124 k-points) on 16 vCPUs (AMD EPYC).", "Our DFT code, r²SCAN single point with band energies, 2 runs (12 atoms): 15 s (48 k-points, bands at 4 k-points) and 20 s (72 k-points, bands at 22 k-points) on 4 vCPUs.", "Our DFT code, HSE06 single point with band energies (12 atoms, 48 k-points, bands at 3 k-points): 2.3 min on 32 vCPUs (Intel Xeon).", "Our DFT code, HSE06 single point (12 atoms, 48 k-points): 97 s on 32 vCPUs (Intel Xeon).", "Our DFT code, r²SCAN DFPT Γ-point phonons, permittivity and Born charges with their ground state (12 atoms, 72 k-points, further k-points of its own for the field's response): 1.9 min on 16 vCPUs (AMD EPYC).", "pydefect, finite-size charge corrections, 8 runs: 2 s each on 4 vCPUs, summing to 16 s.", "Its runs, timed or not, include those on the perfect crystal, and the semilocal search for the defect's structures."]}}